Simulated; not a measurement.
{"series": "exchange with a surface group, as the face changes (reaction: Si₂H₆(g) + H* → SiH₃* + SiH₄(g); crystal: Ge; cover of the other sites: H; at a surface Ge atom)", "what_changes": "the face", "about": "These values are gathered from the members' own records, and the series may have further members that aren't given here. A pair of members is compared in the methods that have both. The methods disagree on it if two put it in opposite orders, each by more than any stated margin, and it's otherwise too close to tell if one is within that margin. Signs are counted likewise. A percentage is null where the mean size is within the margin. Agreement between methods doesn't show that they're right.", "quantities": [{"quantity": "the barrier from the lowest earlier minimum on the surface to the saddle, in eV", "methods_and_checks": ["Plane-wave PAW DFT on slabs in the DFT code, with no zero-point terms. A learned potential proposed the structures, r²SCAN+rVV10 converged them, and any other method is a single point on those. This sort of step hasn't been checked against measurements. Where 17 of our saddles' energies from the gas were set against experiments, mostly for small molecules on silicon and metals, r²SCAN+rVV10 was off by 0.38 eV on average (70% of their mean size), and too low in 16. On the same structures the error was 0.30 eV (55%) in rev-vdW-DF2, 0.28 eV (51%) in RPBE. RPBE has no dispersion term, so can put a state that dispersion binds, as it does a large adsorbed molecule, far too high. The methods' agreement is therefore also counted without it. A value “on a cluster” is a hybrid's on the slab, corrected to the named method on a cluster that is cut from it, and so isn't independent of that hybrid's."], "members": [{"member": "(001)-2×1", "r²SCAN+rVV10": 2.22, "CCSD(T) on a cluster": 2.54, "HSE06-D3(BJ)": 2.24, "rev-vdW-DF2": 2.01, "RPBE": 2.08, "ωB97M-V": 2.58}, {"member": "(110)", "r²SCAN+rVV10": 1.73, "CCSD(T) on a cluster": 2.0, "HSE06-D3(BJ)": 1.74, "rev-vdW-DF2": 1.64, "RPBE": 1.71, "ωB97M-V": 1.93}, {"member": "(111)", "note": "Its own record lists a doubt.", "r²SCAN+rVV10": 1.73, "CCSD(T) on a cluster": 1.8, "HSE06-D3(BJ)": 1.69, "rev-vdW-DF2": 1.61, "RPBE": 1.78, "ωB97M-V": 1.68}], "agreement": {"margin": 0.03, "all methods but CCSD(T) on a cluster and RPBE": {"on_each_member's_sign": {"agree": 3, "disagree": 0}, "on_each_pair's_order": {"agree": 2, "disagree": 0, "too_close_to_tell": 1}}, "all methods": {"on_each_member's_sign": {"agree": 3, "disagree": 0}, "on_each_pair's_order": {"agree": 2, "disagree": 1}}, "HSE06-D3(BJ) against r²SCAN+rVV10": {"on_each_member's_sign": {"agree": 3, "disagree": 0}, "on_each_pair's_order": {"agree": 2, "disagree": 0, "too_close_to_tell": 1}, "mean_difference": -0.00333, "mean_absolute_difference_as_percent_of_the_mean_size": 1.2, "mean_absolute_difference_in_changes_between_members_as_percent_of_their_mean_size": 12.2}, "rev-vdW-DF2 against r²SCAN+rVV10": {"on_each_member's_sign": {"agree": 3, "disagree": 0}, "on_each_pair's_order": {"agree": 2, "disagree": 0, "too_close_to_tell": 1}, "mean_difference": -0.14, "mean_absolute_difference_as_percent_of_the_mean_size": 7.4, "mean_absolute_difference_in_changes_between_members_as_percent_of_their_mean_size": 24.5}, "ωB97M-V against r²SCAN+rVV10": {"on_each_member's_sign": {"agree": 3, "disagree": 0}, "on_each_pair's_order": {"agree": 2, "disagree": 0, "too_close_to_tell": 1}, "mean_difference": 0.17, "mean_absolute_difference_as_percent_of_the_mean_size": 10.7, "mean_absolute_difference_in_changes_between_members_as_percent_of_their_mean_size": 83.7}, "CCSD(T) on a cluster against r²SCAN+rVV10": {"on_each_member's_sign": {"agree": 3, "disagree": 0}, "on_each_pair's_order": {"agree": 2, "disagree": 0, "too_close_to_tell": 1}, "mean_difference": 0.22, "mean_absolute_difference_as_percent_of_the_mean_size": 11.6, "mean_absolute_difference_in_changes_between_members_as_percent_of_their_mean_size": 51.0}, "RPBE against r²SCAN+rVV10": {"on_each_member's_sign": {"agree": 3, "disagree": 0}, "on_each_pair's_order": {"agree": 2, "disagree": 0, "too_close_to_tell": 1}, "mean_difference": -0.0367, "mean_absolute_difference_as_percent_of_the_mean_size": 3.7, "mean_absolute_difference_in_changes_between_members_as_percent_of_their_mean_size": 38.8}}}, {"quantity": "the largest rise on the whole way from the reactants to the products, any desorption included, in eV", "methods_and_checks": ["Plane-wave PAW DFT on slabs in the DFT code, with no zero-point terms. A learned potential proposed the structures, r²SCAN+rVV10 converged them, and any other method is a single point on those. This sort of step hasn't been checked against measurements. Where 17 of our saddles' energies from the gas were set against experiments, mostly for small molecules on silicon and metals, r²SCAN+rVV10 was off by 0.38 eV on average (70% of their mean size), and too low in 16. On the same structures the error was 0.30 eV (55%) in rev-vdW-DF2, 0.28 eV (51%) in RPBE. RPBE has no dispersion term, so can put a state that dispersion binds, as it does a large adsorbed molecule, far too high. The methods' agreement is therefore also counted without it. A value “on a cluster” is a hybrid's on the slab, corrected to the named method on a cluster that is cut from it, and so isn't independent of that hybrid's."], "members": [{"member": "(001)-2×1", "r²SCAN+rVV10": 2.22, "CCSD(T) on a cluster": 2.54, "HSE06-D3(BJ)": 2.24, "rev-vdW-DF2": 2.01, "RPBE": 2.45, "ωB97M-V": 2.58}, {"member": "(110)", "r²SCAN+rVV10": 1.73, "CCSD(T) on a cluster": 2.0, "HSE06-D3(BJ)": 1.74, "rev-vdW-DF2": 1.64, "RPBE": 1.86, "ωB97M-V": 1.93}, {"member": "(111)", "note": "Its own record lists a doubt.", "r²SCAN+rVV10": 1.73, "CCSD(T) on a cluster": 1.8, "HSE06-D3(BJ)": 1.69, "rev-vdW-DF2": 1.61, "RPBE": 1.98, "ωB97M-V": 1.68}], "agreement": {"margin": 0.03, "all methods but CCSD(T) on a cluster and RPBE": {"on_each_member's_sign": {"agree": 3, "disagree": 0}, "on_each_pair's_order": {"agree": 2, "disagree": 0, "too_close_to_tell": 1}}, "all methods": {"on_each_member's_sign": {"agree": 3, "disagree": 0}, "on_each_pair's_order": {"agree": 2, "disagree": 1}}, "HSE06-D3(BJ) against r²SCAN+rVV10": {"on_each_member's_sign": {"agree": 3, "disagree": 0}, "on_each_pair's_order": {"agree": 2, "disagree": 0, "too_close_to_tell": 1}, "mean_difference": -0.00333, "mean_absolute_difference_as_percent_of_the_mean_size": 1.2, "mean_absolute_difference_in_changes_between_members_as_percent_of_their_mean_size": 12.2}, "rev-vdW-DF2 against r²SCAN+rVV10": {"on_each_member's_sign": {"agree": 3, "disagree": 0}, "on_each_pair's_order": {"agree": 2, "disagree": 0, "too_close_to_tell": 1}, "mean_difference": -0.14, "mean_absolute_difference_as_percent_of_the_mean_size": 7.4, "mean_absolute_difference_in_changes_between_members_as_percent_of_their_mean_size": 24.5}, "ωB97M-V against r²SCAN+rVV10": {"on_each_member's_sign": {"agree": 3, "disagree": 0}, "on_each_pair's_order": {"agree": 2, "disagree": 0, "too_close_to_tell": 1}, "mean_difference": 0.17, "mean_absolute_difference_as_percent_of_the_mean_size": 10.7, "mean_absolute_difference_in_changes_between_members_as_percent_of_their_mean_size": 83.7}, "CCSD(T) on a cluster against r²SCAN+rVV10": {"on_each_member's_sign": {"agree": 3, "disagree": 0}, "on_each_pair's_order": {"agree": 2, "disagree": 0, "too_close_to_tell": 1}, "mean_difference": 0.22, "mean_absolute_difference_as_percent_of_the_mean_size": 11.6, "mean_absolute_difference_in_changes_between_members_as_percent_of_their_mean_size": 51.0}, "RPBE against r²SCAN+rVV10": {"on_each_member's_sign": {"agree": 3, "disagree": 0}, "on_each_pair's_order": {"agree": 2, "disagree": 0, "too_close_to_tell": 1}, "mean_difference": 0.203, "mean_absolute_difference_as_percent_of_the_mean_size": 10.7, "mean_absolute_difference_in_changes_between_members_as_percent_of_their_mean_size": 24.5}}}, {"quantity": "the saddle's energy from the gas, in eV", "methods_and_checks": ["Plane-wave PAW DFT on slabs in the DFT code, with no zero-point terms. A learned potential proposed the structures, r²SCAN+rVV10 converged them, and any other method is a single point on those. This sort of step hasn't been checked against measurements. Where 17 of our saddles' energies from the gas were set against experiments, mostly for small molecules on silicon and metals, r²SCAN+rVV10 was off by 0.38 eV on average (70% of their mean size), and too low in 16. On the same structures the error was 0.30 eV (55%) in rev-vdW-DF2, 0.28 eV (51%) in RPBE. RPBE has no dispersion term, so can put a state that dispersion binds, as it does a large adsorbed molecule, far too high. The methods' agreement is therefore also counted without it. A value “on a cluster” is a hybrid's on the slab, corrected to the named method on a cluster that is cut from it, and so isn't independent of that hybrid's."], "members": [{"member": "(001)-2×1", "r²SCAN+rVV10": 1.85, "CCSD(T) on a cluster": 2.04, "HSE06-D3(BJ)": 1.68, "rev-vdW-DF2": 1.67, "RPBE": 2.45, "ωB97M-V": 2.07}, {"member": "(110)", "r²SCAN+rVV10": 1.5, "CCSD(T) on a cluster": 1.7, "HSE06-D3(BJ)": 1.39, "rev-vdW-DF2": 1.4, "RPBE": 1.86, "ωB97M-V": 1.64}, {"member": "(111)", "note": "Its own record lists a doubt.", "r²SCAN+rVV10": 1.54, "CCSD(T) on a cluster": 1.52, "HSE06-D3(BJ)": 1.35, "rev-vdW-DF2": 1.41, "RPBE": 1.98, "ωB97M-V": 1.41}], "agreement": {"margin": 0.03, "all methods but CCSD(T) on a cluster and RPBE": {"on_each_member's_sign": {"agree": 3, "disagree": 0}, "on_each_pair's_order": {"agree": 2, "disagree": 1}}, "all methods": {"on_each_member's_sign": {"agree": 3, "disagree": 0}, "on_each_pair's_order": {"agree": 2, "disagree": 1}}, "HSE06-D3(BJ) against r²SCAN+rVV10": {"on_each_member's_sign": {"agree": 3, "disagree": 0}, "on_each_pair's_order": {"agree": 2, "disagree": 1}, "mean_difference": -0.157, "mean_absolute_difference_as_percent_of_the_mean_size": 9.6, "mean_absolute_difference_in_changes_between_members_as_percent_of_their_mean_size": 22.9}, "rev-vdW-DF2 against r²SCAN+rVV10": {"on_each_member's_sign": {"agree": 3, "disagree": 0}, "on_each_pair's_order": {"agree": 2, "disagree": 0, "too_close_to_tell": 1}, "mean_difference": -0.137, "mean_absolute_difference_as_percent_of_the_mean_size": 8.4, "mean_absolute_difference_in_changes_between_members_as_percent_of_their_mean_size": 22.9}, "ωB97M-V against r²SCAN+rVV10": {"on_each_member's_sign": {"agree": 3, "disagree": 0}, "on_each_pair's_order": {"agree": 2, "disagree": 1}, "mean_difference": 0.0767, "mean_absolute_difference_as_percent_of_the_mean_size": 10.0, "mean_absolute_difference_in_changes_between_members_as_percent_of_their_mean_size": 100.0}, "CCSD(T) on a cluster against r²SCAN+rVV10": {"on_each_member's_sign": {"agree": 3, "disagree": 0}, "on_each_pair's_order": {"agree": 2, "disagree": 1}, "mean_difference": 0.123, "mean_absolute_difference_as_percent_of_the_mean_size": 8.4, "mean_absolute_difference_in_changes_between_members_as_percent_of_their_mean_size": 62.9}, "RPBE against r²SCAN+rVV10": {"on_each_member's_sign": {"agree": 3, "disagree": 0}, "on_each_pair's_order": {"agree": 3, "disagree": 0}, "mean_difference": 0.467, "mean_absolute_difference_as_percent_of_the_mean_size": 28.6, "mean_absolute_difference_in_changes_between_members_as_percent_of_their_mean_size": 68.6}}}, {"quantity": "the adsorption energy, in eV", "methods_and_checks": ["Plane-wave PAW DFT on slabs in the DFT code, with no zero-point terms. A learned potential proposed the structures, r²SCAN+rVV10 converged them, and any other method is a single point on those. This sort of step hasn't been checked against measurements. Where 17 of our saddles' energies from the gas were set against experiments, mostly for small molecules on silicon and metals, r²SCAN+rVV10 was off by 0.38 eV on average (70% of their mean size), and too low in 16. On the same structures the error was 0.30 eV (55%) in rev-vdW-DF2, 0.28 eV (51%) in RPBE. RPBE has no dispersion term, so can put a state that dispersion binds, as it does a large adsorbed molecule, far too high. The methods' agreement is therefore also counted without it. A value “on a cluster” is a hybrid's on the slab, corrected to the named method on a cluster that is cut from it, and so isn't independent of that hybrid's."], "members": [{"member": "(001)-2×1", "r²SCAN+rVV10": -0.37, "CCSD(T) on a cluster": -0.5, "HSE06-D3(BJ)": -0.56, "rev-vdW-DF2": -0.34, "RPBE": 0.37, "ωB97M-V": -0.51}, {"member": "(110)", "r²SCAN+rVV10": -0.23, "CCSD(T) on a cluster": -0.3, "HSE06-D3(BJ)": -0.36, "rev-vdW-DF2": -0.24, "RPBE": 0.15, "ωB97M-V": -0.3}, {"member": "(111)", "note": "Its own record lists a doubt.", "r²SCAN+rVV10": -0.19, "CCSD(T) on a cluster": -0.28, "HSE06-D3(BJ)": -0.34, "rev-vdW-DF2": -0.2, "RPBE": 0.19, "ωB97M-V": -0.27}], "agreement": {"margin": 0.03, "all methods but CCSD(T) on a cluster and RPBE": {"on_each_member's_sign": {"agree": 3, "disagree": 0}, "on_each_pair's_order": {"agree": 2, "disagree": 0, "too_close_to_tell": 1}}, "all methods": {"on_each_member's_sign": {"agree": 0, "disagree": 3}, "on_each_pair's_order": {"agree": 0, "disagree": 2, "too_close_to_tell": 1}}, "HSE06-D3(BJ) against r²SCAN+rVV10": {"on_each_member's_sign": {"agree": 3, "disagree": 0}, "on_each_pair's_order": {"agree": 2, "disagree": 0, "too_close_to_tell": 1}, "mean_difference": -0.157, "mean_absolute_difference_as_percent_of_the_mean_size": 59.5, "mean_absolute_difference_in_changes_between_members_as_percent_of_their_mean_size": 33.3}, "rev-vdW-DF2 against r²SCAN+rVV10": {"on_each_member's_sign": {"agree": 3, "disagree": 0}, "on_each_pair's_order": {"agree": 3, "disagree": 0}, "mean_difference": 0.00333, "mean_absolute_difference_as_percent_of_the_mean_size": 6.3, "mean_absolute_difference_in_changes_between_members_as_percent_of_their_mean_size": 22.2}, "ωB97M-V against r²SCAN+rVV10": {"on_each_member's_sign": {"agree": 3, "disagree": 0}, "on_each_pair's_order": {"agree": 2, "disagree": 0, "too_close_to_tell": 1}, "mean_difference": -0.0967, "mean_absolute_difference_as_percent_of_the_mean_size": 36.7, "mean_absolute_difference_in_changes_between_members_as_percent_of_their_mean_size": 38.9}, "CCSD(T) on a cluster against r²SCAN+rVV10": {"on_each_member's_sign": {"agree": 3, "disagree": 0}, "on_each_pair's_order": {"agree": 2, "disagree": 0, "too_close_to_tell": 1}, "mean_difference": -0.0967, "mean_absolute_difference_as_percent_of_the_mean_size": 36.7, "mean_absolute_difference_in_changes_between_members_as_percent_of_their_mean_size": 33.3}, "RPBE against r²SCAN+rVV10": {"on_each_member's_sign": {"agree": 0, "disagree": 3}, "on_each_pair's_order": {"agree": 1, "disagree": 2}, "mean_difference": 0.5, "mean_absolute_difference_as_percent_of_the_mean_size": 189.9, "mean_absolute_difference_in_changes_between_members_as_percent_of_their_mean_size": 200.0}}}, {"quantity": "the reaction energy, in eV", "methods_and_checks": ["Plane-wave PAW DFT on slabs in the DFT code, with no zero-point terms. A learned potential proposed the structures, r²SCAN+rVV10 converged them, and any other method is a single point on those. This sort of step hasn't been checked against measurements. Where 17 of our saddles' energies from the gas were set against experiments, mostly for small molecules on silicon and metals, r²SCAN+rVV10 was off by 0.38 eV on average (70% of their mean size), and too low in 16. On the same structures the error was 0.30 eV (55%) in rev-vdW-DF2, 0.28 eV (51%) in RPBE. RPBE has no dispersion term, so can put a state that dispersion binds, as it does a large adsorbed molecule, far too high. The methods' agreement is therefore also counted without it. A value “on a cluster” is a hybrid's on the slab, corrected to the named method on a cluster that is cut from it, and so isn't independent of that hybrid's."], "members": [{"member": "(001)-2×1", "r²SCAN+rVV10": -0.42, "CCSD(T) on a cluster": -0.49, "HSE06-D3(BJ)": -0.51, "rev-vdW-DF2": -0.44, "RPBE": -0.24, "ωB97M-V": -0.47}, {"member": "(110)", "r²SCAN+rVV10": -0.35, "CCSD(T) on a cluster": -0.43, "HSE06-D3(BJ)": -0.44, "rev-vdW-DF2": -0.36, "RPBE": -0.06, "ωB97M-V": -0.42}, {"member": "(111)", "note": "Its own record lists a doubt.", "r²SCAN+rVV10": -0.42, "CCSD(T) on a cluster": -0.5, "HSE06-D3(BJ)": -0.52, "rev-vdW-DF2": -0.44, "RPBE": -0.19, "ωB97M-V": -0.49}], "agreement": {"margin": 0.03, "all methods but CCSD(T) on a cluster and RPBE": {"on_each_member's_sign": {"agree": 3, "disagree": 0}, "on_each_pair's_order": {"agree": 2, "disagree": 0, "too_close_to_tell": 1}}, "all methods": {"on_each_member's_sign": {"agree": 3, "disagree": 0}, "on_each_pair's_order": {"agree": 2, "disagree": 0, "too_close_to_tell": 1}}, "HSE06-D3(BJ) against r²SCAN+rVV10": {"on_each_member's_sign": {"agree": 3, "disagree": 0}, "on_each_pair's_order": {"agree": 2, "disagree": 0, "too_close_to_tell": 1}, "mean_difference": -0.0933, "mean_absolute_difference_as_percent_of_the_mean_size": 23.5, "mean_absolute_difference_in_changes_between_members_as_percent_of_their_mean_size": 14.3}, "rev-vdW-DF2 against r²SCAN+rVV10": {"on_each_member's_sign": {"agree": 3, "disagree": 0}, "on_each_pair's_order": {"agree": 2, "disagree": 0, "too_close_to_tell": 1}, "mean_difference": -0.0167, "mean_absolute_difference_as_percent_of_the_mean_size": 4.2, "mean_absolute_difference_in_changes_between_members_as_percent_of_their_mean_size": 14.3}, "ωB97M-V against r²SCAN+rVV10": {"on_each_member's_sign": {"agree": 3, "disagree": 0}, "on_each_pair's_order": {"agree": 2, "disagree": 0, "too_close_to_tell": 1}, "mean_difference": -0.0633, "mean_absolute_difference_as_percent_of_the_mean_size": 16.0, "mean_absolute_difference_in_changes_between_members_as_percent_of_their_mean_size": 28.6}, "CCSD(T) on a cluster against r²SCAN+rVV10": {"on_each_member's_sign": {"agree": 3, "disagree": 0}, "on_each_pair's_order": {"agree": 2, "disagree": 0, "too_close_to_tell": 1}, "mean_difference": -0.0767, "mean_absolute_difference_as_percent_of_the_mean_size": 19.3, "mean_absolute_difference_in_changes_between_members_as_percent_of_their_mean_size": 14.3}, "RPBE against r²SCAN+rVV10": {"on_each_member's_sign": {"agree": 3, "disagree": 0}, "on_each_pair's_order": {"agree": 2, "disagree": 0, "too_close_to_tell": 1}, "mean_difference": 0.233, "mean_absolute_difference_as_percent_of_the_mean_size": 58.8, "mean_absolute_difference_in_changes_between_members_as_percent_of_their_mean_size": 157.1}}}]}